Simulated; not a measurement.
{"formula": "Nb5Rh4Au", "space_group": "P4/mmm", "property": "Bader charges", "method": {"name": "r²SCAN, with Bader's analysis of the density", "program": "our DFT code", "known_error": "In our tests on over 100 crystals, our DFT code's and VASP's mean charges of an element differed by 0.01 e in the median, and by about 0.3 e at most, in perchlorates, where our DFT code's match a calculation with all the electrons."}, "notes": ["A Bader charge is not an oxidation state: in a salt it's usually smaller, and in an alloy it also counts how the atoms share the space.", "Our own script averages the atoms' charges, and gives any maximum of the density on a bond between two like atoms of a non-metal or metalloid to those atoms.", "Electrons between the atoms, as in an electride, count as an atom's unless the density has a maximum there.", "The values leave out spin–orbit coupling."], "structure": {"cell": {"a": 2.844, "c": 19.733}, "sites": [["Nb", "1a", 0, 0, 0], ["Nb", "2g", 0, 0, 0.1955], ["Nb", "2g", 0, 0, 0.3899], ["Rh", "2h", 0.5, 0.5, 0.0972], ["Rh", "2h", 0.5, 0.5, 0.2935], ["Au", "1d", 0.5, 0.5, 0.5]], "relaxed_in": "r²SCAN", "starting_structure": "a calculated one from the Alexandria database"}, "values": {"mean_charges_e": {"Nb": 1.02, "Rh": -1.03, "Au": -0.95}, "mean_basin_volumes_Å3": {"Nb": 13.8, "Rh": 17.6, "Au": 20.2}}, "ground_state": {"method": "r²SCAN", "program": "our DFT code", "energy_above_hull_meV_per_atom": 7, "magnetic_order": "none"}, "run_times": {"this_property": ["Our DFT code, r²SCAN single point with Bader charges (10 atoms, 576 k-points): 28 s on 4 vCPUs (AMD EPYC)."]}}